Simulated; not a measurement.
{"formula": "FePtInO6", "space_group": "P4_2nm", "property": "orbital make-up of the electronic states", "method": {"name": "r²SCAN+U (U = 2.5 eV on Fe), with Löwdin's projections of the states", "program": "our DFT code", "known_error": "In our tests on eleven compounds of Cr to Ni, VASP's U, which acts on other orbitals than our DFT code's, gave the d states 1 to 9 points more of the valence edge, in one made the lowest empty state another band's, and moved the d states' centre up by up to 0.4 eV and the anion's p down by up to 0.6 in the five where those were compared, while another choice of orbitals often changes a share by 10 to 60% of itself."}, "notes": ["Our DFT code projects the states on free atoms' orbitals, made orthogonal by Löwdin's method, and our own script averages over energy, so counts and shares are approximate.", "A shell's centre is the mean energy of the middle 80% of its filled states, over all its element's atoms, and its marks are the means around their 10% and 90% points. Its count includes its share of the bonds, so a formally empty shell has one too.", "What a shell has below the lowest energy that is counted, as in the 2s bands of N, O and F, is left out, so its count can be short.", "Energies are from the valence-band top, and states are counted down to −12 eV, or −17 for In 5s. A shell may have gaps between its marks, so its centre is a mean and needn't be a level. Weight in a distant band can pull a mark far out, and the centre too.", "The U lowers the filled states of the shell that it acts on and raises the empty ones, so these figures depend on its size.", "The shares of the highest filled and the lowest empty state are means over any states that are degenerate with them. Those within 0.3 eV can differ, since a flatter band nearby can outweigh that state.", "The rest of the states lies in shells that aren't named, such as most elements' outer s, or in no orbital, as between the atoms. Most metals' empty p shells aren't projected on, so their neighbours' counts and shares take in part of that weight.", "These states are calculated without spin–orbit coupling, which would split In 5p and Pt 5d.", "The remaining notes are on the crystal's structure and ground state.", "The magnetic orders were compared without spin–orbit coupling, which is strong on Pt, and can change which is lowest.", "r²SCAN+U can choose the wrong magnetic order, or give one to a crystal that really has none."], "caution": "The crystal's structure or ground state is in some doubt; see the notes after the results.", "structure": {"cell": {"a": 4.652, "c": 9.524}, "sites": [["Fe", "2a", 0, 0, 0], ["Pt", "2a", 0, 0, 0.3323], ["In", "2a", 0, 0, 0.6646], ["O", "4c", 0.1818, 0.1818, 0.1676], ["O", "4c", 0.1998, 0.1998, 0.4866], ["O", "4c", 0.2098, 0.2098, 0.8384]], "relaxed_in": "r²SCAN+U (U = 2.5 eV on Fe)", "starting_structure": "a calculated one from the Alexandria database"}, "values": {"filled_shells": {"Fe 3d": {"electrons_per_atom": 5.6, "centre_eV": -5.7, "lower_mark_eV": -7.3, "upper_mark_eV": -1.8}, "Pt 5d": {"electrons_per_atom": 7.1, "centre_eV": -4.78, "lower_mark_eV": -7.0, "upper_mark_eV": -0.8}, "In 5s": {"electrons_per_atom": 0.5, "centre_eV": -5.11, "lower_mark_eV": -7.5, "upper_mark_eV": -1.8}, "In 5p": {"electrons_per_atom": 0.6, "centre_eV": -3.77, "lower_mark_eV": -6.8, "upper_mark_eV": -1.1}, "O 2p": {"electrons_per_atom": 4.9, "centre_eV": -2.78, "lower_mark_eV": -6.3, "upper_mark_eV": -0.5}}, "shares_within_0.3_eV_of_the_valence_band_top_percent": {"O 2p": 77, "Pt 5d": 14, "Fe 3d": 5, "In 5p": 1, "the rest": 3}, "shares_within_0.3_eV_of_the_conduction_band_bottom_percent": {"O 2p": 63, "Pt 5d": 28, "Fe 3d": 5, "In 5p": 1, "the rest": 3}, "shares_of_the_highest_filled_state_percent": {"O 2p": 70, "Pt 5d": 17, "Fe 3d": 8, "the rest": 4}, "shares_of_the_lowest_empty_state_percent": {"O 2p": 61, "Pt 5d": 30, "Fe 3d": 4, "In 5p": 1, "In 5s": 1, "the rest": 4}}, "ground_state": {"method": "r²SCAN+U", "program": "our DFT code", "energy_above_hull_meV_per_atom": 189, "magnetic_order": "antiferromagnetic"}, "notes_on_the_results": {"notes": ["The remaining notes are on the crystal's structure and ground state.", "The electrons with a U may settle in several states, and this is the lowest that a search found in this cell.", "The ground state's band edges weren't searched for again with spin–orbit coupling, so its gap with that may be too wide.", "The crystal has moments on Pt, which has no U, and in our tests on such compounds so narrow a gap in r²SCAN+U was typically a seventh of HSE06's."]}, "run_times": {"this_property": ["Our DFT code, r²SCAN+U single point with density of states (36 atoms, 5×5×5 k-mesh, 9×9×9 k-mesh for the density of states, spin-polarised): 2.7 min on 16 vCPUs (AMD EPYC)."]}}